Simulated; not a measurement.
{"formula": "CrSbF4", "space_group": "Pmn2_1", "property": "orbital make-up of the electronic states", "method": {"name": "r²SCAN+U (U = 1 eV on Cr), with Löwdin's projections of the states", "program": "our DFT code", "known_error": "In our tests on eleven compounds of Cr to Ni, VASP's U, which acts on other orbitals than our DFT code's, gave the d states 1 to 9 points more of the valence edge, in one made the lowest empty state another band's, and moved the d states' centre up by up to 0.4 eV and the anion's p down by up to 0.6 in the five where those were compared, while another choice of orbitals often changes a share by 10 to 60% of itself."}, "notes": ["Our DFT code projects the states on free atoms' orbitals, made orthogonal by Löwdin's method, and our own script averages over energy, so counts and shares are approximate.", "A shell's centre is the mean energy of the middle 80% of its filled states, over all its element's atoms, and its marks are the means around their 10% and 90% points. Its count includes its share of the bonds, so a formally empty shell has one too.", "What a shell has below the lowest energy that is counted, as in the 2s bands of N, O and F, is left out, so its count can be short.", "Energies are from the valence-band top, and states are counted down to −12 eV, or −17 for Sb 5s. A shell may have gaps between its marks, so its centre is a mean and needn't be a level. Weight in a distant band can pull a mark far out, and the centre too.", "The U lowers the filled states of the shell that it acts on and raises the empty ones, so these figures depend on its size.", "The shares of the highest filled and the lowest empty state are means over any states that are degenerate with them. Those within 0.3 eV can differ, since a flatter band nearby can outweigh that state.", "The rest of the states lies in shells that aren't named, such as most elements' outer s, or in no orbital, as between the atoms. Most metals' empty p shells aren't projected on, so their neighbours' counts and shares take in part of that weight.", "These states are calculated without spin–orbit coupling, which would split Sb 5p.", "The remaining notes are on the crystal's structure and ground state.", "In our tests on five chlorides and bromides, the gap in r²SCAN with a U was up to 1.5 eV too narrow. We have tested no fluoride, whose gap may be several eV too narrow.", "r²SCAN+U can choose the wrong magnetic order, or give one to a crystal that really has none."], "caution": "The crystal's structure or ground state is in some doubt; see the notes after the results.", "structure": {"cell": {"a": 8.06, "b": 3.888, "c": 6.484}, "sites": [["Cr", "2a", 0, 0.0989, 0], ["Sb", "2a", 0, 0.8412, 0.4191], ["F", "2a", 0, 0.1263, 0.676], ["F", "2a", 0, 0.5987, 0.0011], ["F", "4b", 0.2397, 0.0957, 0.9862]], "relaxed_in": "r²SCAN+U (U = 1 eV on Cr)", "starting_structure": "a calculated one from the Alexandria database"}, "values": {"filled_shells": {"Cr 3d": {"electrons_per_atom": 4.2, "centre_eV": -2.8, "lower_mark_eV": -7.0, "upper_mark_eV": -1.1}, "Sb 5s": {"electrons_per_atom": 1.8, "centre_eV": -8.0, "lower_mark_eV": -10.5, "upper_mark_eV": -3.7}, "Sb 5p": {"electrons_per_atom": 1.9, "centre_eV": -3.12, "lower_mark_eV": -7.6, "upper_mark_eV": -0.3}, "F 2p": {"electrons_per_atom": 5.6, "centre_eV": -5.97, "lower_mark_eV": -8.0, "upper_mark_eV": -4.4}}, "shares_within_0.3_eV_of_the_valence_band_top_percent": {"Sb 5p": 52, "Cr 3d": 28, "F 2p": 11, "Sb 5s": 5, "the rest": 4}, "shares_within_0.3_eV_of_the_conduction_band_bottom_percent": {"Sb 5p": 56, "Cr 3d": 29, "F 2p": 7, "Sb 5s": 2, "the rest": 7}, "shares_of_the_highest_filled_state_percent": {"Sb 5p": 50, "Cr 3d": 28, "F 2p": 12, "Sb 5s": 5, "the rest": 4}, "shares_of_the_lowest_empty_state_percent": {"Sb 5p": 55, "Cr 3d": 28, "F 2p": 6, "Sb 5s": 2, "the rest": 9}}, "ground_state": {"method": "r²SCAN+U", "program": "our DFT code", "energy_above_hull_meV_per_atom": 292, "magnetic_order": "antiferromagnetic"}, "notes_on_the_results": {"notes": ["The remaining notes are on the crystal's structure and ground state.", "Started from a learned potential's guess instead, DFT relaxes the crystal into another form, with space group Pnnm and 16.69 Å³ per atom, which is 6 meV per atom lower, and which the energy above the hull doesn't count."]}, "run_times": {"this_property": ["Our DFT code, r²SCAN+U single point with density of states (24 atoms, 48 k-points, 441-point k-mesh for the density of states, spin-polarised): 2.2 min on 16 vCPUs (AMD EPYC)."]}}